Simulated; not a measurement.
{"formula": "Mn2Pd2Au3", "space_group": "C2/m", "property": "Mössbauer parameters", "of": {"nucleus": "197Au"}, "method": {"name": "r²SCAN", "program": "dft", "known_error": "Those of linear gold(I) were 11 to 38% too small, and those of square-planar gold(III) up to 1.9 mm/s off, most of all where the measured one is near zero. These runs use the DFT code's usual PAW data, as the ground state did."}, "notes": ["The hyperfine field rests on the calculated magnetic order, leaves out its orbital and dipolar parts, which can be as large, and isn't given as a value. It has hardly been tested at this nucleus, and may be several times off.", "Spin–orbit coupling is left out, which can move the gradients at and beside Au. In our tests it moved some heavy elements' by next to nothing, and Bi's in Bi₂Se₃ by over half.", "The gradients are those of the magnetic state, whose order, uneven filling of the orbitals or slight distortion can give a site a gradient or an asymmetry that the structure's symmetry forbids.", "The remaining notes are on the crystal's structure and ground state.", "r²SCAN can give a metal moments that are too large, or that the real one lacks, and can choose the wrong order."], "caution": "The crystal's structure or ground state is in some doubt; see the notes after the results.", "structure": {"cell": {"a": 8.919, "b": 3.922, "c": 6.495, "beta": 99.06}, "sites": [["Mn", "4i", 0.4216, 0, 0.2736], ["Pd", "4i", 0.2831, 0, 0.8563], ["Au", "2a", 0, 0, 0], ["Au", "4i", 0.1385, 0, 0.4264]], "relaxed_in": "r²SCAN", "starting_structure": "a calculated one from the Alexandria database"}, "values": {"sites": {"Au1": {"isomer_shift_mm_per_s": null, "quadrupole_splitting_mm_per_s": -1.15, "Vzz_1e21_V_per_m2": -10.8, "asymmetry": 0.01, "Vzz_axis": "at 45° to its shortest bond (to Pd)", "contact_hyperfine_field_T": null}, "Au2": {"isomer_shift_mm_per_s": null, "quadrupole_splitting_mm_per_s": -0.78, "Vzz_1e21_V_per_m2": -6.9, "asymmetry": 0.66, "Vzz_axis": "at 38° to its shortest bond (to Au)", "contact_hyperfine_field_T": null}}}, "ground_state": {"method": "r²SCAN", "program": "dft", "energy_above_hull_meV_per_atom": 26, "magnetic_order": "antiferromagnetic"}, "notes_on_the_results": {"notes": ["The parameters are for atoms at rest. Velocities are for the γ ray of 77.3 keV. The splitting has the sign of eQVzz, for the ground level's tabulated quadrupole moment Q of +547 mb (Stone, IAEA, INDC(NDS)-0833, 2021). A site's number counts its element's sites in the structure's order.", "At Au1 the isomer shift comes out as +2.06 mm/s.", "At Au1 the calculation gives a contact hyperfine field of size 63.5 T.", "At Au2 the isomer shift comes out as +1.96 mm/s.", "At Au2 the calculation gives a contact hyperfine field of size 28.8 T.", "By Löwdin's projections in the DFT code, Au1's d orbitals hold 9.73 electrons, and dxy + dx²−y² − (dxz + dyz)/2 − dz² is −0.01, with z along the axis of Vzz; Au2's d orbitals hold 9.72 electrons, and dxy + dx²−y² − (dxz + dyz)/2 − dz² is 0.00, with z along the axis of Vzz. These counts move charge from anions to cations, so they compare only between sites with like neighbours, and to about 0.03 electron. A positive imbalance makes Vzz more positive, but uneven p orbitals, which aren't counted, often outweigh it.", "The isomer shift is against a source in Pt, from the density at the nucleus by a straight line that is fitted to the measured shifts of 12 sites. It misses those by nearly a fifth of their range, so the shift isn't given as a value.", "The remaining notes are on the crystal's structure and ground state.", "The crystal's relaxation moved far from the starting structure."]}, "run_times": {"this_property": ["r²SCAN single point with electric field gradients (14 atoms, 864 k-points, spin-polarised): 4.1 min on 16 vCPUs (Intel Xeon).", "r²SCAN single point with electric field gradients on a coarser k-mesh as a check (14 atoms, 455 k-points, spin-polarised): 69 s on 16 vCPUs (Intel Xeon).", "r²SCAN single point (14 atoms, 455 k-points, spin-polarised): 2.8 min on 16 vCPUs (Intel Xeon).", "Together these used 2.1 vCPU-hours."]}}